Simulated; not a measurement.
{"formula": "ScTi3Sn2C2", "space_group": "P3m1", "property": "electric field gradients and quadrupole couplings", "method": {"name": "r²SCAN", "program": "dft", "known_error": "In our tests on 74 crystals, 83 quadrupole couplings of various elements lay typically 10% from the measured ones, and within 25% four times in five, though small ones can be far off."}, "notes": ["The gradients are for atoms at rest. Vzz is the tensor's principal value of largest size. A coupling is the size of eQVzz/h, for the isotope's tabulated quadrupole moment Q (Stone, IAEA, INDC(NDS)-0833, 2021). A site's number counts its element's sites in the structure's order.", "Spin–orbit coupling is left out, which can move the gradients at and beside Sn. In our tests it moved some heavy elements' by next to nothing, and Bi's in Bi₂Se₃ by over half."], "values": {"sites": {"Sc": {"Vzz_1e21_V_per_m2": 1.68, "asymmetry": 0.0, "Vzz_axis": "along c", "isotope": "45Sc", "quadrupole_coupling_size_MHz": 8.93, "highest_NQR_line_MHz": 1.91}, "Ti1": {"Vzz_1e21_V_per_m2": 1.87, "asymmetry": 0.0, "isotope": "49Ti", "quadrupole_coupling_size_MHz": 11.2, "highest_NQR_line_MHz": 2.39}, "Ti2": {"Vzz_1e21_V_per_m2": 2.12, "asymmetry": 0.0, "isotope": "49Ti", "quadrupole_coupling_size_MHz": 12.6, "highest_NQR_line_MHz": 2.71}, "Ti3": {"Vzz_1e21_V_per_m2": 2.17, "asymmetry": 0.0, "isotope": "49Ti", "quadrupole_coupling_size_MHz": 13.0, "highest_NQR_line_MHz": 2.78}, "Sn1": {"Vzz_1e21_V_per_m2": -31.0, "asymmetry": 0.0}, "Sn2": {"Vzz_1e21_V_per_m2": -32.0, "asymmetry": 0.0}, "C1": {"Vzz_1e21_V_per_m2": 0.11, "asymmetry": 0.0}, "C2": {"Vzz_1e21_V_per_m2": 0.31, "asymmetry": 0.0}}}, "structure": {"cell": {"a": 3.207, "c": 14.017}, "sites": [["Sc", "1a", 0, 0, 0], ["Ti", "1a", 0, 0, 0.3449], ["Ti", "1b", "1/3", "2/3", 0.5013], ["Ti", "1b", "1/3", "2/3", 0.8323], ["Sn", "1a", 0, 0, 0.667], ["Sn", "1b", "1/3", "2/3", 0.179], ["C", "1c", "2/3", "1/3", 0.4228], ["C", "1c", "2/3", "1/3", 0.9082]], "relaxed_in": "r²SCAN", "starting_structure": "a calculated one from the Open Quantum Materials Database"}, "ground_state": {"method": "r²SCAN", "program": "dft", "energy_above_hull_meV_per_atom": 52, "magnetic_order": "none"}, "notes_on_the_results": {"notes": ["At Ti1, Ti2, Ti3, Sn1, Sn2, C1 and C2, a coarser mesh of k-points may change the gradient by up to a quarter, or by 0.04 × 10²¹ V/m² where it is small."]}, "run_times": {"this_property": ["r²SCAN single point with electric field gradients, 2 runs (8 atoms): 18 s (1,800 k-points) and 41 s (3,528 k-points) on 16 vCPUs (Intel Xeon)."]}}